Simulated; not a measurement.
{"formula": "Cu2VO4(OH)", "space_group": "P2_12_12_1", "property": "magnetic ground state among collinear orders", "method": {"name": "r²SCAN+U (U = 3 eV on Cu and 1 eV on V)", "program": "dft", "known_error": "It can choose the wrong order, or give one to a crystal that really has none, and on three antiferromagnets of divalent Cu in our tests, r²SCAN with a U made the strongest coupling 1.3 to 1.9 times the measured one. Its competing phases and elements may have used any of our builds. Put on one zero, their energies agreed within 0.13 meV per atom in nine of ten, but about one magnetic run in fifty ended in another state."}, "notes": ["The moments are spins alone, and a site's is that within a sphere whose radius is about 0.4 of its atom's shortest bond.", "A label such as Cu1 counts that element's sites, in the structure's order.", "In our tests on ten oxides and oxychlorides of divalent Cu, the gap in r²SCAN with a U missed measured ones by 0.4 eV on average, and was from 1.0 too narrow to 0.4 too wide."], "caution": "Some of these results are doubtful; see the notes after them.", "structure": {"cell": {"a": 6.063, "b": 8.527, "c": 14.98}, "sites": [["Cu", "4a", 0.0306, 0.1175, 0.1398], ["Cu", "4a", 0.0403, 0.3788, 0.8654], ["Cu", "4a", 0.1886, 0.1655, 0.5737], ["Cu", "4a", 0.2266, 0.8979, 0.2859], ["V", "4a", 0.2052, 0.5627, 0.58], ["V", "4a", 0.2246, 0.2783, 0.3455], ["O", "4a", 0.0143, 0.8921, 0.177], ["O", "4a", 0.0411, 0.1483, 0.8808], ["O", "4a", 0.0363, 0.6058, 0.8319], ["O", "4a", 0.0676, 0.3419, 0.1217], ["O", "4a", 0.2084, 0.5733, 0.4689], ["O", "4a", 0.2211, 0.2095, 0.449], ["O", "4a", 0.2156, 0.9379, 0.5622], ["O", "4a", 0.2152, 0.3724, 0.6154], ["O", "4a", 0.2232, 0.6719, 0.2856], ["O", "4a", 0.2414, 0.1216, 0.2746], ["H", "4a", 0.2372, 0.6364, 0.2226], ["H", "4a", 0.2722, 0.1015, 0.0014]], "relaxed_in": "r²SCAN+U (U = 3 eV on Cu and 1 eV on V)", "starting_structure": "a measured one from the Crystallography Open Database"}, "values": {"magnetic_order": "antiferromagnetic", "kind_of_order_is_decided_in_this_method": true, "net_moment_μB_per_formula_unit": 0.0, "site_moments_μB": {"Cu1": [0.73, -0.73], "Cu2": [0.72, -0.72], "Cu3": [0.72, -0.72], "Cu4": [0.72, -0.72], "O1": [0.08, -0.08], "O3": [0.09, -0.09], "O4": [0.04, -0.04], "O6": [0.04, -0.04], "O8": [0.05, -0.05], "O9": [0.03, -0.03], "O10": [0.05, -0.05]}, "list_of_orders": [{"order": "the ground state's order (spins opposed in none of the Cu2–Cu3 pairs at 2.96 Å, all of the Cu1–Cu2 pairs at 2.97 Å, all of the Cu2–Cu4 pairs at 2.98 Å, none of the Cu1–Cu4 pairs at 3.12 Å and all of the Cu3–Cu3 pairs at 4.02 Å)", "energy_meV_per_magnetic_atom": -4.6}, {"order": "spins opposed in none of the Cu2–Cu3 pairs at 2.96 Å, all of the Cu1–Cu2 pairs at 2.97 Å, all of the Cu2–Cu4 pairs at 2.98 Å, none of the Cu1–Cu4 pairs at 3.12 Å and none of the Cu3–Cu3 pairs at 4.02 Å", "energy_meV_per_magnetic_atom": -4.2}, {"order": "spins opposed in none of the Cu2–Cu3 pairs at 2.96 Å, all of the Cu1–Cu2 pairs at 2.97 Å, all of the Cu2–Cu4 pairs at 2.98 Å, all of the Cu1–Cu4 pairs at 3.12 Å and all of the Cu3–Cu3 pairs at 4.02 Å", "energy_meV_per_magnetic_atom": -4.1}, {"order": "spins opposed in all of the Cu2–Cu3 pairs at 2.96 Å, all of the Cu1–Cu2 pairs at 2.97 Å, none of the Cu2–Cu4 pairs at 2.98 Å, all of the Cu1–Cu4 pairs at 3.12 Å and all of the Cu3–Cu3 pairs at 4.02 Å", "energy_meV_per_magnetic_atom": -2.2}, {"order": "parallel spins", "energy_meV_per_magnetic_atom": 0}]}, "ground_state": {"method": "r²SCAN+U", "program": "dft", "energy_above_hull_meV_per_atom": 0}, "notes_on_the_results": {"notes": ["By their coarse meshes of k-points, the list's energies can be several meV off.", "Spins are parallel out to 2.96 Å, and opposed in all of the Cu1–Cu2 pairs at 2.97 Å and in all of the Cu2–Cu4 pairs at 3.00 Å.", "This is the lowest state found from 90 collinear starts. The list's distances and energies, per Cu, are from rougher runs with fewer k-points, on the structure relaxed from parallel spins. With the two compared states relaxed and with the full k-points, this state lies 5.1 meV per Cu below parallel spins. The list leaves out further states, from −4.0 up.", "The electrons with a U may settle in several states, and this is the lowest that a search found in this cell."]}}